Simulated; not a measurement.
{"formula": "FeAlO4", "space_group": "I4_1md", "property": "Bader charges", "method": {"name": "r²SCAN+U (U = 2.5 eV on Fe), with Bader's analysis of the density", "program": "our DFT code", "known_error": "In our tests on over 100 crystals, our DFT code's and VASP's mean charges of an element differed by 0.01 e in the median, and by about 0.3 e at most, in perchlorates, where our DFT code's match a calculation with all the electrons."}, "notes": ["Sites are numbered by element in the order of the structure's list, and are given only where an element's atoms differ by 0.05 e or more.", "A Bader charge is not an oxidation state: in a salt it's usually smaller, and in an alloy it also counts how the atoms share the space.", "Our own script averages the atoms' charges, and gives any maximum of the density on a bond between two like atoms of a non-metal or metalloid to those atoms.", "Electrons between the atoms, as in an electride, count as an atom's unless the density has a maximum there.", "The remaining notes are on the crystal's structure and ground state.", "A non-collinear magnetic order, of which none was calculated, may be lower.", "r²SCAN+U can choose the wrong magnetic order, or give one to a crystal that really has none."], "caution": "The crystal's structure or ground state is in some doubt; see the notes after the results.", "values": {"mean_charges_e": {"Fe": 2.02, "Al": 2.6, "O": -1.16}, "charges_of_unlike_sites_e": {"O1": -1.24, "O2": -1.07}, "mean_basin_volumes_Å3": {"Fe": 6.3, "Al": 3.1, "O": 11.2}}, "structure": {"cell": {"a": 6.189, "c": 5.661}, "sites": [["Fe", "4a", 0, 0, 0], ["Al", "4a", 0, 0, 0.4823], ["O", "8b", 0, 0.304, 0.4842], ["O", "8b", 0, 0.3082, 0.9932]], "relaxed_in": "r²SCAN+U (U = 2.5 eV on Fe)", "starting_structure": "a calculated one from the Alexandria database"}, "ground_state": {"method": "r²SCAN+U", "program": "our DFT code", "energy_above_hull_meV_per_atom": 198, "magnetic_order": "antiferromagnetic"}, "notes_on_the_results": {"notes": ["The remaining notes are on the crystal's structure and ground state.", "The crystal comes out as a metal with its U, which suits insulators: a U favours moments, and an order of charges or orbitals that would open a gap can be missed."]}, "run_times": {"this_property": ["Our DFT code, r²SCAN+U single point with Bader charges (24 atoms, 384 k-points, spin-polarised): 1.7 min on 16 vCPUs (AMD EPYC)."]}}